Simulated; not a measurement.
{"formula": "Mg2In7", "space_group": "P-31m", "property": "electric field gradients and quadrupole couplings", "method": {"name": "r²SCAN", "program": "dft", "known_error": "In our tests on 74 crystals, 83 quadrupole couplings of various elements lay typically 10% from the measured ones, and within 25% four times in five, though small ones can be far off."}, "notes": ["The gradients are for atoms at rest. Vzz is the tensor's principal value of largest size. A coupling is the size of eQVzz/h, for the isotope's tabulated quadrupole moment Q (Stone, IAEA, INDC(NDS)-0833, 2021). A site's number counts its element's sites in the structure's order.", "Spin–orbit coupling is left out, which can move the gradients at and beside In. In our tests it moved some heavy elements' by next to nothing, and Bi's in Bi₂Se₃ by over half."], "caution": "Some of these results are doubtful; see the notes after them.", "structure": {"cell": {"a": 5.939, "c": 7.353}, "sites": [["Mg", "2c", "1/3", "2/3", 0], ["In", "1a", 0, 0, 0], ["In", "6k", 0.3401, 0, 0.3308]], "relaxed_in": "r²SCAN", "starting_structure": "a calculated one from the Alexandria database"}, "values": {"sites": {"Mg": {"Vzz_1e21_V_per_m2": -0.57, "asymmetry": 0.0, "isotope": "25Mg", "quadrupole_coupling_size_MHz": 2.73, "highest_NQR_line_MHz": 0.82}, "In1": {"Vzz_1e21_V_per_m2": -1.19, "asymmetry": 0.0, "Vzz_axis": "along c", "isotope": "115In", "quadrupole_coupling_size_MHz": 22.2, "highest_NQR_line_MHz": 3.7}, "In2": {"Vzz_1e21_V_per_m2": -7.42, "asymmetry": 0.18, "Vzz_axis": "at 36° to its shortest bond (to Mg)", "isotope": "115In", "quadrupole_coupling_size_MHz": 139, "highest_NQR_line_MHz": 23.0}}}, "ground_state": {"method": "r²SCAN", "program": "dft", "energy_above_hull_meV_per_atom": 33, "magnetic_order": "none"}, "notes_on_the_results": {"notes": ["At In1, a coarser mesh of k-points changes the gradient by 6%.", "By Löwdin's projections, In1's p orbital along the axis of Vzz holds 0.65 electrons, and the two across it 0.80 each on average; In2's p orbital along the axis of Vzz holds 0.79 electrons, and the two across it 0.60 each on average. These counts move charge from anions to cations, so they compare only between sites with like neighbours, and to about 0.03 electron. In our tests an imbalance of under 0.2 electron followed the gradient poorly.", "At Mg, a coarser mesh of k-points may change the gradient by up to a quarter, or by 0.04 × 10²¹ V/m² where it is small."]}, "run_times": {"this_property": ["r²SCAN single point with electric field gradients, 2 runs (9 atoms): 10 s (1,089 k-points) and 19 s (2,156 k-points) on 16 vCPUs (AMD EPYC).", "r²SCAN single point (9 atoms, 567 k-points): 27 s on 4 vCPUs (AMD EPYC).", "Together these used 9.5 vCPU-minutes."]}}